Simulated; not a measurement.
{"material": "amorphous SiO₂/largely crystalline HfO₂ with an oxide layer of 75% Dy and 25% Sc", "family": "dipole layers between amorphous silica and largely crystalline hafnia", "design": {"dopant": "Sc", "codopant": "Dy", "share": 75}, "added_cations_1e14_per_cm2": {"Dy": 5.44, "Sc": 1.81}, "method": "Learned potentials made this structure. NEP89 quenched the two films, and PET-MAD relaxed them, and then, with every mass set to 25 u, melted the middle of the stack at 5000 K, held it at 3200 K for 4.5 ps, cooled it to 1400 K in 9 ps and then to 100 K, and relaxed it. r²SCAN in our DFT code at 500 eV (PAW, Γ point, dipole correction) then relaxed it for up to 12 steps, towards 0.12 eV/Å. Atoms tagged 0 stayed where the potentials put them, and those tagged 2 moved as one body. The undoped stacks' and crystalline oxides' values were calculated beforehand in our DFT code, with the same PAW files. A threshold shift is the vacuum step of a blank, which is the same stack with a layer of HfO₂, less this stack's. The learned potential is poor for open 4f shells, so it melted Y in place of Dy, and only the DFT relaxation tells the two apart. There Dy is trivalent, with its 4f electrons held in the core, so their levels are left out of the gap.", "check_against_measurements": "This method missed its check: for six elements, differences between mean shifts were 0.32 V off, where 0.25 was allowed and predicting no change gives 0.44. That supports a large change's direction, and not its size. The other quantities are unchecked. Measured with Dy alone, in other stacks: about −0.25 V from a 1 nm cap, of which an unknown share reached the interface (Van Elshocht et al., Journal of Vacuum Science and Technology B 27, 209, 2009). Measured with Sc alone, in other stacks: −0.05 V for a whole film of its oxide, with fixed charge taken out (Adachi et al., ECS Transactions 11(4), 157, 2007).", "limits": "There is no silicon channel, gate metal or fixed charge, and the layer was put at the interface by hand. The potentials have no explicit long-range electrostatics. PET-MAD's energies favour large dipoles more than r²SCAN's do, so it probably exaggerates differences between layers. The slab's free faces can set its gap. The melt's height is fixed by an assumed volume for each oxide, which the added thickness mostly repeats.", "note": "This is one small glass. Its step scatters from glass to glass by 0.6 to 1.2 V, depending on the layer, so only the mean of many is a prediction. A state's shares are as our DFT code divides it among the atoms, and another division would give other shares.", "caution": "Some of these results are doubtful; see the notes after them.", "zero_of_the_shifts": "The blank only adds HfO₂ to HfO₂, which should shift nothing, yet its vacuum step lies 0.26 ± 0.05 V from that of the stack with no layer, for an unknown cause. So the zero of these shifts is unsure by about that much, and those from the blank were mostly more negative than the measured ones.", "threshold_shift_of_all_cells_V": {"mean": -0.432, "standard_error": 0.078, "cells": 127, "mean_from_the_stack_with_no_layer": -0.169}, "r2SCAN": {"vacuum_step_hafnia_less_silica_eV": -1.24, "slab_gap_eV": 4.016, "highest_filled_state_shares": {"Si": 0.01, "O": 0.94, "Hf": 0.02, "Dy": 0.02, "Sc": 0.01}, "lowest_empty_state_shares": {"Si": 0.0, "O": 0.39, "Hf": 0.61, "Dy": 0.0, "Sc": 0.0}, "threshold_shift_V": -0.672, "largest_force_left_eV_per_angstrom": 0.055, "dopants": {"Dy": {"effective_coordination_number": 4.98, "oxygen_bond_angstrom": 2.263, "share_of_its_oxygens_on_Si": 0.45, "share_of_its_oxygens_on_Hf": 0.45}, "Sc": {"effective_coordination_number": 5.01, "oxygen_bond_angstrom": 2.073, "share_of_its_oxygens_on_Si": 0.27, "share_of_its_oxygens_on_Hf": 0.64}}, "Si_O_Si_bridges": 43, "oxygens_on_one_Si": 10, "O_O_bonds": 0}, "structure_from_the_learned_potentials": {"cell_angstrom": [10.5, 10.5, 29.0], "elements": "Si Si O O O O Si Si O Si Si Si O O Si O O O O O Si Si Si O Si Si O O Si Si O Si O O O O O Si Si O O O O O O O O O O O Si O Si O O O Si O O O Si O O O O O O O O Si Si O O O O O O O O Hf Hf O Hf Hf O O Hf O O Hf Hf O O O Hf O O O O O O O Hf O O Hf Hf Hf Hf O O Hf Hf O O O Hf Hf O O O O O O Hf O O Hf Hf O O O O Hf O O Hf O O O Hf O Hf O Dy Dy O Dy O O O O Dy O O Dy O O Dy Sc Sc O O O", "tags": "01010001011101111101010101100000111011110001101110110101101000011001101012222211222222211221121212121111111222211221222111212212121221111122111111111111111111111111", "positions_angstrom": [[0.085, 1.847, 6.274], [1.017, 8.078, 9.259], [5.733, 1.923, 8.936], [0.198, 8.61, 15.114], [9.48, 2.924, 5.643], [9.494, 8.159, 6.214], [8.336, 3.964, 6.27], [1.865, 7.833, 12.056], [6.788, 7.422, 5.984], [3.161, 3.9, 12.875], [6.812, 1.989, 10.192], [0.676, 9.598, 13.884], [6.843, 3.628, 5.695], [0.276, 3.883, 14.541], [4.721, 8.108, 11.241], [2.732, 2.632, 13.821], [3.448, 7.325, 11.914], [8.394, 7.278, 12.888], [8.656, 5.58, 6.165], [8.074, 6.066, 10.612], [0.212, 9.227, 6.565], [1.639, 3.056, 10.355], [4.4, 2.756, 8.541], [1.95, 4.017, 11.746], [8.275, 7.118, 6.646], [8.78, 7.238, 9.726], [1.417, 8.641, 10.717], [4.267, 8.167, 5.202], [3.259, 9.254, 5.953], [3.869, 7.798, 8.321], [1.657, 8.867, 5.842], [5.261, 3.991, 5.956], [4.591, 3.578, 12.226], [6.103, 7.462, 11.682], [7.874, 4.609, 17.904], [4.216, 2.88, 5.331], [4.769, 9.588, 11.842], [5.957, 10.457, 12.56], [7.277, 6.425, 11.982], [3.165, 3.226, 9.597], [1.594, 2.156, 5.725], [10.28, 0.24, 6.078], [2.362, 7.375, 8.749], [4.727, 8.036, 9.643], [8.288, 4.926, 14.424], [8.092, 7.309, 8.266], [8.315, 1.771, 9.584], [1.437, 1.646, 11.094], [6.804, 3.42, 10.945], [3.715, 9.208, 7.523], [6.192, 3.674, 12.441], [8.621, 8.608, 10.648], [5.203, 6.975, 5.882], [6.5, 5.252, 12.715], [8.313, 3.641, 7.85], [7.37, 9.676, 12.861], [8.605, 8.828, 12.27], [0.012, 2.103, 7.875], [10.348, 6.972, 9.458], [4.516, 6.73, 7.321], [3.172, 1.799, 6.002], [5.078, 5.465, 5.256], [3.427, 1.845, 7.613], [3.214, 5.133, 13.935], [0.081, 3.478, 9.764], [3.462, 0.288, 5.445], [4.916, 3.97, 7.568], [5.367, 0.293, 14.024], [6.367, 0.973, 11.36], [9.313, 2.744, 8.744], [1.337, 8.055, 16.21], [0.502, 9.185, 8.183], [10.345, 0.87, 18.177], [4.298, 4.308, 21.985], [1.821, 2.553, 23.742], [4.63, 6.058, 23.796], [9.88, 2.551, 23.797], [1.822, 6.055, 23.743], [2.681, 4.398, 18.06], [9.337, 2.679, 18.124], [3.187, 9.555, 22.269], [7.07, 9.556, 23.741], [5.775, 7.804, 23.371], [0.524, 4.3, 23.372], [4.298, 0.806, 21.986], [1.77, 7.806, 21.784], [0.523, 7.801, 23.371], [0.064, 4.229, 17.864], [1.124, 0.566, 14.328], [0.526, 0.801, 23.372], [8.438, 9.554, 22.269], [2.706, 8.818, 15.809], [8.402, 7.855, 18.256], [9.55, 0.802, 21.984], [3.822, 2.482, 18.282], [7.02, 7.801, 21.784], [5.795, 8.233, 17.834], [1.821, 9.553, 23.742], [0.403, 9.5, 19.925], [7.072, 6.056, 23.744], [6.782, 2.837, 13.661], [8.274, 9.576, 20.171], [6.881, 4.496, 19.651], [7.889, 2.548, 19.783], [5.689, 9.493, 19.993], [1.686, 7.834, 19.671], [1.364, 4.376, 19.641], [3.187, 6.057, 22.27], [5.773, 0.804, 23.372], [4.629, 9.554, 23.796], [7.068, 2.553, 23.741], [4.254, 9.611, 18.496], [9.501, 9.53, 18.47], [9.881, 6.052, 23.794], [1.77, 4.304, 21.786], [3.418, 2.484, 16.338], [8.437, 2.551, 22.27], [8.438, 6.052, 22.269], [4.627, 2.558, 23.798], [2.932, 9.549, 20.171], [1.58, 6.475, 15.816], [9.073, 6.543, 16.221], [9.548, 4.3, 21.986], [7.752, 0.064, 17.872], [3.188, 2.556, 22.269], [7.02, 0.803, 21.785], [2.812, 2.594, 20.08], [5.772, 4.305, 23.373], [8.694, 2.993, 14.445], [7.018, 4.306, 21.786], [8.181, 6.041, 20.127], [1.77, 0.806, 21.784], [9.549, 7.803, 21.982], [6.893, 7.856, 19.596], [0.264, 2.653, 19.863], [0.426, 6.213, 19.548], [6.91, 0.626, 19.647], [2.887, 5.987, 20.15], [4.299, 7.806, 21.983], [9.88, 9.552, 23.796], [1.366, 0.864, 19.703], [8.735, 2.308, 16.298], [4.14, 5.892, 18.389], [0.637, 8.293, 17.676], [3.397, 0.686, 15.071], [2.131, 4.158, 15.73], [2.041, 8.999, 13.201], [3.903, 7.072, 14.842], [4.602, 5.75, 16.44], [5.683, 6.214, 19.658], [9.442, 2.006, 12.979], [5.215, 1.185, 18.869], [10.143, 6.081, 14.336], [4.724, 10.351, 16.636], [5.182, 3.964, 18.71], [6.5, 9.49, 16.064], [2.684, 0.678, 18.22], [0.857, 6.758, 12.614], [7.042, 5.866, 15.885], [9.414, 6.043, 18.116], [0.844, 2.152, 12.937], [6.014, 7.636, 15.01], [9.957, 9.488, 12.822], [3.208, 7.758, 18.311]]}, "structure_after_r2SCAN": {"cell_angstrom": [10.5, 10.5, 29.0], "elements": "Si Si O O O O Si Si O Si Si Si O O Si O O O O O Si Si Si O Si Si O O Si Si O Si O O O O O Si Si O O O O O O O O O O O Si O Si O O O Si O O O Si O O O O O O O O Si Si O O O O O O O O Hf Hf O Hf Hf O O Hf O O Hf Hf O O O Hf O O O O O O O Hf O O Hf Hf Hf Hf O O Hf Hf O O O Hf Hf O O O O O O Hf O O Hf Hf O O O O Hf O O Hf O O O Hf O Hf O Dy Dy O Dy O O O O Dy O O Dy O O Dy Sc Sc O O O", "tags": "01010001011101111101010101100000111011110001101110110101101000011001101012222211222222211221121212121111111222211221222111212212121221111122111111111111111111111111", "positions_angstrom": [[0.085, 1.847, 6.274], [1.021, 8.086, 9.249], [5.733, 1.923, 8.936], [0.164, 8.65, 14.991], [9.48, 2.924, 5.643], [9.494, 8.159, 6.214], [8.336, 3.964, 6.27], [1.892, 7.928, 12.008], [6.788, 7.422, 5.984], [3.112, 3.943, 12.76], [6.823, 2.034, 10.17], [0.647, 9.673, 13.798], [6.843, 3.628, 5.695], [0.212, 3.918, 14.382], [4.747, 8.179, 11.216], [2.673, 2.679, 13.698], [3.481, 7.414, 11.922], [8.392, 7.344, 12.854], [8.656, 5.58, 6.165], [8.082, 6.083, 10.62], [0.212, 9.227, 6.565], [1.618, 3.089, 10.291], [4.4, 2.756, 8.541], [1.902, 4.083, 11.644], [8.275, 7.118, 6.646], [8.786, 7.248, 9.72], [1.445, 8.721, 10.667], [4.267, 8.167, 5.202], [3.259, 9.254, 5.953], [3.869, 7.798, 8.321], [1.657, 8.867, 5.842], [5.261, 3.991, 5.956], [4.534, 3.605, 12.1], [6.155, 7.575, 11.628], [7.78, 4.675, 17.705], [4.216, 2.88, 5.331], [4.776, 9.674, 11.777], [5.963, 10.518, 12.52], [7.262, 6.48, 11.966], [3.147, 3.255, 9.554], [1.594, 2.156, 5.725], [10.28, 0.24, 6.078], [2.362, 7.375, 8.749], [4.735, 8.061, 9.626], [8.251, 5.011, 14.197], [8.092, 7.309, 8.266], [8.319, 1.773, 9.579], [1.418, 1.684, 11.034], [6.789, 3.488, 10.88], [3.715, 9.208, 7.523], [6.123, 3.752, 12.351], [8.611, 8.642, 10.598], [5.203, 6.975, 5.882], [6.357, 5.347, 12.626], [8.313, 3.641, 7.85], [7.368, 9.73, 12.838], [8.591, 8.887, 12.212], [0.012, 2.103, 7.875], [10.358, 6.98, 9.475], [4.516, 6.73, 7.321], [3.172, 1.799, 6.002], [5.078, 5.465, 5.256], [3.427, 1.845, 7.613], [3.168, 5.174, 13.816], [0.051, 3.514, 9.729], [3.462, 0.288, 5.445], [4.916, 3.97, 7.568], [5.363, 0.35, 13.975], [6.395, 1.035, 11.347], [9.313, 2.744, 8.744], [1.307, 8.093, 16.077], [0.502, 9.185, 8.183], [10.265, 0.923, 17.985], [4.197, 4.372, 21.786], [1.72, 2.616, 23.543], [4.53, 6.121, 23.597], [9.779, 2.614, 23.598], [1.721, 6.119, 23.544], [2.598, 4.441, 17.866], [9.258, 2.731, 17.954], [3.087, 9.618, 22.07], [6.969, 9.62, 23.542], [5.674, 7.867, 23.172], [0.423, 4.364, 23.173], [4.197, 0.869, 21.786], [1.669, 7.869, 21.585], [0.422, 7.865, 23.172], [-0.017, 4.276, 17.677], [1.052, 0.641, 14.277], [0.425, 0.864, 23.173], [8.338, 9.617, 22.07], [2.676, 8.861, 15.688], [8.333, 7.917, 18.054], [9.449, 0.866, 21.785], [3.752, 2.53, 18.109], [6.92, 7.865, 21.585], [5.733, 8.32, 17.637], [1.72, 9.617, 23.543], [0.312, 9.554, 19.743], [6.971, 6.12, 23.545], [6.707, 2.928, 13.581], [8.192, 9.641, 19.972], [6.798, 4.558, 19.452], [7.807, 2.61, 19.597], [5.609, 9.548, 19.806], [1.606, 7.888, 19.48], [1.28, 4.423, 19.448], [3.086, 6.121, 22.07], [5.672, 0.867, 23.173], [4.529, 9.618, 23.597], [6.967, 2.617, 23.542], [4.181, 9.661, 18.312], [9.426, 9.589, 18.282], [9.78, 6.115, 23.595], [1.669, 4.368, 21.587], [3.381, 2.544, 16.17], [8.336, 2.615, 22.071], [8.337, 6.116, 22.07], [4.527, 2.621, 23.598], [2.836, 9.623, 19.969], [1.54, 6.517, 15.688], [9.022, 6.578, 16.058], [9.447, 4.363, 21.786], [7.666, 0.128, 17.68], [3.087, 2.62, 22.07], [6.919, 0.867, 21.586], [2.716, 2.651, 19.889], [5.672, 4.369, 23.174], [8.651, 3.071, 14.298], [6.917, 4.369, 21.587], [8.101, 6.103, 19.927], [1.67, 0.87, 21.585], [9.448, 7.866, 21.783], [6.818, 7.924, 19.388], [0.17, 2.704, 19.678], [0.35, 6.265, 19.361], [6.828, 0.689, 19.453], [2.804, 6.031, 19.958], [4.198, 7.87, 21.784], [9.779, 9.615, 23.597], [1.282, 0.91, 19.504], [8.66, 2.365, 16.131], [4.06, 5.923, 18.211], [0.586, 8.346, 17.523], [3.337, 0.742, 14.952], [2.083, 4.208, 15.578], [2.037, 9.12, 13.127], [3.858, 7.133, 14.685], [4.557, 5.815, 16.274], [5.615, 6.284, 19.441], [9.362, 2.022, 12.862], [5.122, 1.247, 18.73], [10.117, 6.133, 14.203], [4.667, 10.454, 16.501], [5.094, 4.018, 18.552], [6.434, 9.589, 15.879], [2.588, 0.738, 18.014], [0.897, 6.842, 12.55], [6.992, 5.935, 15.688], [9.331, 6.087, 17.955], [0.768, 2.205, 12.85], [5.956, 7.706, 14.843], [9.947, 9.565, 12.72], [3.147, 7.801, 18.144]]}, "notes_on_the_results": {"known_limit": "Where our DFT code holds a lanthanide's 4f shell in the core, it uses pslibrary's PAW files with an added f projector. That projector was set by agreement with VASP, so a repeat in VASP isn't wholly independent. "}, "run_times": ["melt and quench of 2 cells with the learned potential PET-MAD, 64 runs (164 atoms): 2,870 to 5,125 s each on 4 vCPUs (AMD EPYC).", "r²SCAN relaxation in our DFT code, 128 runs (164 atoms): 122 to 1,159 s each on 16 vCPUs (AMD EPYC, Intel Xeon).", "HSE06 single point in our DFT code, 4 runs (164 atoms): 461 to 818 s each on 16 vCPUs (AMD EPYC, Intel Xeon)."]}